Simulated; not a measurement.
{"material": "amorphous Ta₇₁Hf₂₉ oxide", "nominal_atomic_percent": {"Hf": 8.64, "O": 70.19, "Ta": 21.16}, "how_its_cells_were_made": "The learned potential PET-MAD-S 1.6 cooled 6 melts of about 104 atoms (starting temperature 4200 to 4500 K) at 92 to 99 K/ps, with its pressure corrected to DFT's, to 45% of their starting temperature, and then to 300 K in a few ps. VASP, in r²SCAN+rVV10 without spin, then relaxed each glass's atoms and volume at 0 K. Springs kept the hot anions from pairing. So fast a quench leaves more disorder than a real glass has, and the composition may really crystallise or unmix.", "cell": "Number 1 of 6. One cell's values scatter about the glass's.", "atoms_in_the_cell": {"Hf": 9, "O": 73, "Ta": 22}, "structure": {"method": "A learned potential's quench, last relaxed in r²SCAN+rVV10 by our DFT code.", "cubic_cell_side_angstrom": 11.151, "positions_angstrom": {"Hf": [[1.22, 2.08, 9.79], [0.34, 0.0, 6.45], [3.74, 9.53, 5.12], [4.18, 6.7, 11.0], [7.27, 8.42, 5.51], [5.09, 6.22, 5.4], [0.76, 9.72, 2.08], [2.58, 7.0, 8.09], [4.49, 1.68, 9.33]], "O": [[2.68, 2.46, 8.36], [6.95, 10.28, 6.05], [9.83, 0.52, 5.45], [1.07, 7.79, 2.97], [10.18, 6.02, 7.61], [5.03, 0.25, 7.81], [5.01, 3.37, 8.26], [0.04, 0.73, 10.93], [8.54, 8.04, 7.15], [5.79, 7.18, 9.87], [5.99, 4.53, 6.08], [4.19, 5.78, 3.64], [4.02, 5.92, 7.09], [3.0, 1.85, 10.76], [2.73, 2.29, 3.43], [8.95, 7.54, 9.57], [8.83, 10.81, 8.08], [4.08, 0.51, 1.69], [4.85, 11.09, 4.41], [3.02, 3.61, 5.63], [9.15, 2.49, 0.9], [1.78, 5.09, 7.67], [10.54, 8.89, 0.82], [1.07, 7.68, 6.98], [7.62, 0.57, 3.73], [9.4, 4.77, 4.1], [3.0, 5.6, 9.8], [1.83, 9.93, 5.76], [1.56, 4.94, 3.61], [5.51, 2.43, 2.9], [7.33, 5.53, 8.37], [0.37, 0.76, 8.33], [2.22, 9.59, 0.67], [4.03, 7.71, 1.64], [9.99, 0.02, 2.24], [2.92, 9.7, 3.2], [0.79, 6.98, 9.34], [7.14, 1.88, 7.25], [3.55, 3.66, 1.49], [3.21, 11.03, 9.29], [11.11, 9.77, 3.99], [5.89, 9.94, 2.02], [7.67, 8.64, 0.47], [6.18, 7.35, 6.93], [7.12, 4.28, 2.29], [6.54, 0.68, 9.76], [6.96, 0.8, 1.12], [5.55, 2.63, 11.05], [10.63, 6.83, 5.12], [5.28, 8.27, 4.82], [10.54, 6.06, 0.23], [1.3, 0.57, 2.03], [7.09, 6.49, 4.5], [2.63, 7.53, 4.82], [8.52, 9.04, 4.08], [0.61, 3.95, 9.8], [11.06, 2.58, 3.3], [8.63, 10.85, 10.78], [5.43, 5.44, 0.68], [3.36, 8.14, 9.62], [4.93, 9.78, 10.88], [8.63, 4.03, 6.6], [2.17, 6.07, 1.02], [6.43, 9.46, 8.78], [7.42, 3.38, 9.53], [1.28, 1.47, 5.55], [10.59, 9.23, 6.39], [0.27, 3.91, 5.9], [8.71, 6.77, 1.95], [3.76, 8.83, 7.21], [1.05, 2.78, 0.85], [9.34, 1.77, 9.44], [10.83, 9.34, 9.12]], "Ta": [[6.96, 3.81, 7.54], [9.23, 10.76, 3.97], [2.72, 1.88, 1.6], [6.78, 10.27, 0.19], [7.13, 7.34, 8.59], [5.87, 0.62, 2.98], [0.73, 8.24, 5.02], [10.42, 7.92, 7.87], [8.04, 5.56, 3.18], [4.35, 9.67, 8.85], [10.05, 5.08, 5.98], [10.74, 1.77, 1.64], [7.91, 1.98, 10.59], [7.01, 0.06, 7.65], [5.4, 3.72, 1.38], [10.06, 11.04, 9.55], [3.85, 9.6, 1.55], [9.35, 7.6, 0.35], [1.04, 5.6, 10.57], [1.42, 3.02, 4.55], [2.5, 6.35, 2.98], [3.25, 4.06, 7.38]]}}, "density": {"method": "The volume that VASP's r²SCAN+rVV10 gave after the learned potential's quench.", "known_error": "It was 4% from the measured density (root mean square) in 45 oxide glasses and dense films.", "g_per_cm3": 8.09}, "thermal_conductivity": {"method": "Calculated by the harmonic theory of Allen and Feldman, in r²SCAN+rVV10 without spin, by our plane-wave PAW DFT code. That relaxed the cell's atoms again at its volume, to 0.003 eV/Å, and found its force constants by perturbation theory, at 500 eV and Γ. They were interpolated to 4×4×4 wavevectors, with the long-ranged forces of the Born charges. A mode's diffusivity sums its couplings to the others by the heat flux, and we gave that sum's delta function a Gaussian's standard deviation of 1.1 meV, which is four spacings of the lower half of the modes. The modes have Bose–Einstein statistics, and the structure is frozen at every temperature. Anharmonicity, the long free paths of sound waves, any electrons' heat and a film's interfaces are left out.", "known_error": "It usually reads low, and it failed its check on films. For about 55 bulk oxide glasses at room temperature, it gave a median 0.8 of the measured value, and 0.65 to 1.1 for eight in ten. About a quarter of those were measured as diffusivities, which we multiplied by our own heat capacities. For 19 oxide and nitride films the median was 0.8 too, but that range was 0.5 to 1.6, and it predicted the changes between one laboratory's films no better than assuming none. In–Zn and In–Ga–Zn oxides read 0.45 to 0.75, and no oxide of Hf or Zr could be checked. Other temperatures are nearly unchecked, and the cold values can be much lower still, as Si₃N₄'s was at 100 K.", "at_300_k_w_per_m_k": 0.697, "along_x_y_and_z_at_300_k_w_per_m_k": [0.714, 0.679, 0.697], "by_temperature_w_per_m_k": {"100 K": 0.362, "150 K": 0.484, "200 K": 0.576, "250 K": 0.645, "300 K": 0.697, "400 K": 0.765, "500 K": 0.804, "600 K": 0.829}}, "dielectric_response": {"method": "Perturbation theory in r²SCAN+rVV10 by our DFT code, on a shifted 2×2×2 mesh, with the ions' part from the harmonic modes at Γ. One soft mode can dominate that part in a cell.", "known_error": "These weren't themselves checked against measurements. In 356 oxide cells both constants were a median 2% above those of a method in VASP, whose static constant erred by about 25% against measured oxides. That one was 1.6 to 1.8 times too high for five of nine films with much La or Zr, and only 0.4 to 0.6 of the four highest measured constants, those of Nb₂O₅, SrTa₂O₆, LaLuO₃ and a bismuth borate.", "electronic_dielectric_constant": 4.33, "static_dielectric_constant": 19.1, "mean_born_charges_e": {"Hf": 5.29, "O": -2.49, "Ta": 6.08}}, "run_times": ["r²SCAN+rVV10 relaxation, perturbation theory with a field and Allen–Feldman sums in our DFT code (104 atoms): 839 s on 16 vCPUs (AMD EPYC)."]}